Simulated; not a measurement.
{"material": "amorphous Si₂₉Ge₁₁Te₆₀", "family": "selector and phase-change alloys", "design": {"base": "Te", "second": "Ge", "second_percent": 11, "third": "Si", "third_percent": 29, "fourth": null, "fourth_percent": 0}, "nominal_atomic_percent": {"Ge": 11.0, "Si": 29.0, "Te": 60.0}, "method": "One cell of this glass, which learned potentials quenched from the melt and DFT then relaxed. One cell's values scatter about the glass's. The melts were cooled under a load, which was chosen to bring six trial glasses near their measured densities. So fast a quench leaves more disorder than a real glass has, and the composition may really crystallise or unmix. VASP then calculated the cells in r²SCAN+rVV10 at one k-point, without spin. A cell counts as relaxed if no force is over 0.15 eV/Å. A learned potential proposes how the ions follow a strain or a field, and directions in which it slides are pinned. That can leave one cell's modulus a fifth too high. The moduli are Voigt's averages, an upper bound. Neighbours are counted within 0.4 Å of the sum of their covalent radii but not across four-membered rings, and their means are over the atoms. The mean bond length averages each kind of bond's median. The formation energy is from the elements' crystals and molecules, whose runs had their own cutoff and k-meshes, with no correction. The electrons' responses are plain r²SCAN's. The spectrum is of independent electrons on a finer mesh, with the empty bands raised by HSE06's shift. Tauc's line is fitted where α is 100,000 to 400,000 per cm. The index is at 1550 nm, from that spectrum alone. The index leaves out the defects' absorption, below the Tauc gap or under 0.25 eV in r²SCAN. A nearly gapless cell's index can be a fifth from the others'.", "check_against_measurements": {"summary": "Against measurements on chalcogenide films and glasses, this method's mean error, and its root-mean-square error in a change, were: density 3% low and 4% (32 cases, and 1 with no value); Young's modulus 14% low and 20% (32 cases); index 7% high and 11% (18 cases); dielectric constant κ 4% high and 24% (8 cases, and 2 with no value); Tauc gap 22% low and 29% (27 cases). Over amorphous materials of all sorts, they were 1% high and 2% for 50 bond lengths, and 1% high and 13% for 53 coordination numbers. Between like materials the Tauc gap did no better than predicting no change. There were too few cases to judge dielectric constant κ. No formation energy or thermal conductivity was compared.", "properties": {"density": {"bar": "met", "least_change_taken_as_resolved": "10%"}, "Young's modulus": {"bar": "missed, with an error in a change of 20%, against a bar of 13% and 44% for predicting no change", "least_change_taken_as_resolved": "22%"}, "refractive index": {"bar": "missed, with an error in a change of 11%, against a bar of 3.5% and 22% for predicting no change", "least_change_taken_as_resolved": "13%"}, "mean bond length": {"bar": "missed, with an error in a change of 2.7% among films, against a bar of 2% and 22% for predicting no change", "least_change_taken_as_resolved": "4%"}, "mean coordination number": {"bar": "missed, with an error in a change of 13% (15% among films), against a bar of 10% and 69% for predicting no change", "least_change_taken_as_resolved": "17%"}}, "failed": {"Tauc gap, between like materials": "an error in a change of 29%, against a bar of 9% and 24% for predicting no change"}}, "atoms_in_the_cell": {"Ge": 11, "Si": 29, "Te": 60}, "density_g_per_cm3": 4.482, "youngs_modulus_gpa": 21.294, "mean_coordination": 2.82, "mean_bond_length_angstrom": 2.541, "formation_energy_ev_per_atom": 0.022, "static_dielectric_constant": 11.885, "refractive_index": 3.05, "tauc_gap_ev": 1.225, "bulk_modulus_gpa": 16.927, "shear_modulus_gpa": 8.251, "electronic_dielectric_constant": 9.376, "hse06_gap_between_levels_at_gamma_ev": 1.235, "failures": [], "structure_from_the_learned_potential": {"cubic_cell_side_angstrom": 15.058, "positions_angstrom": {"Ge": [[12.469, 1.536, 10.958], [0.052, 7.711, 14.998], [1.252, 5.325, 14.755], [9.388, 0.972, 1.826], [7.048, 14.402, 11.221], [5.589, 0.153, 6.08], [9.532, 0.46, 7.316], [11.062, 6.069, 8.279], [3.546, 7.038, 9.146], [4.179, 9.828, 14.178], [9.996, 7.365, 10.091]], "Si": [[14.788, 13.597, 8.38], [0.864, 11.564, 5.462], [12.351, 0.496, 14.577], [12.323, 6.816, 6.348], [11.184, 8.992, 3.661], [5.975, 0.628, 3.748], [13.217, 0.804, 1.701], [8.586, 13.245, 7.649], [0.284, 13.711, 4.527], [3.459, 10.372, 2.276], [1.121, 6.122, 6.784], [6.286, 2.792, 2.841], [4.494, 12.805, 12.276], [14.793, 9.505, 5.202], [9.459, 7.776, 13.402], [3.012, 3.629, 0.245], [11.73, 8.306, 13.263], [4.298, 4.989, 8.196], [3.635, 8.783, 5.696], [3.744, 8.043, 2.406], [9.707, 10.02, 5.288], [13.747, 14.561, 11.206], [10.353, 9.416, 1.457], [0.128, 2.072, 1.677], [3.418, 4.506, 11.791], [1.95, 10.677, 14.101], [2.177, 0.124, 4.345], [1.471, 7.888, 5.3], [7.835, 3.792, 6.771]], "Te": [[10.546, 12.112, 6.458], [3.419, 11.234, 4.737], [10.237, 0.314, 10.119], [8.656, 8.24, 6.689], [7.958, 4.081, 4.255], [12.064, 10.264, 14.814], [6.749, 5.538, 8.181], [9.286, 5.71, 11.972], [4.198, 4.171, 2.469], [3.069, 0.33, 6.712], [14.088, 5.006, 5.949], [5.386, 7.669, 4.294], [3.991, 14.514, 2.667], [3.063, 4.636, 6.058], [4.481, 9.218, 8.026], [12.28, 2.674, 13.275], [4.743, 10.369, 11.681], [11.458, 2.194, 2.873], [1.58, 6.887, 2.989], [8.346, 12.378, 10.069], [6.369, 12.77, 6.5], [13.018, 6.333, 13.973], [0.975, 4.395, 12.314], [0.913, 15.003, 10.115], [13.746, 13.712, 13.562], [7.642, 2.572, 0.738], [12.705, 12.862, 9.65], [8.101, 9.638, 12.53], [13.136, 9.104, 7.079], [0.592, 9.126, 12.722], [12.109, 8.787, 10.803], [11.043, 6.52, 4.177], [8.142, 9.075, 9.565], [4.431, 7.368, 0.059], [2.239, 13.057, 13.347], [1.217, 11.051, 1.446], [5.392, 11.277, 0.939], [10.245, 3.696, 7.542], [10.103, 14.482, 14.911], [4.596, 14.374, 10.31], [13.633, 2.941, 9.106], [14.037, 14.873, 6.356], [1.86, 1.377, 0.023], [3.587, 3.121, 9.685], [13.568, 9.568, 3.021], [12.938, 5.444, 10.032], [0.974, 2.308, 4.021], [7.029, 1.552, 7.831], [8.233, 14.568, 3.687], [6.468, 13.622, 13.634], [8.972, 7.406, 0.798], [7.76, 10.323, 3.716], [9.243, 11.635, 1.816], [1.304, 11.674, 7.938], [4.563, 6.76, 11.497], [4.85, 3.457, 13.585], [0.98, 6.889, 9.167], [8.205, 1.705, 11.407], [14.301, 4.337, 1.186], [13.639, 13.507, 2.598]]}}, "structure_relaxed_by_dft": {"cubic_cell_side_angstrom": 15.087, "positions_angstrom": {"Ge": [[12.543, 1.613, 11.026], [0.016, 7.785, 15.03], [1.273, 5.362, 14.805], [9.413, 0.969, 1.792], [7.131, 14.363, 11.261], [5.642, 0.176, 6.056], [9.612, 0.417, 7.366], [11.022, 6.122, 8.265], [3.55, 7.047, 9.163], [4.147, 9.871, 14.218], [9.945, 7.342, 10.139]], "Si": [[14.85, 13.626, 8.381], [0.898, 11.587, 5.426], [12.431, 0.499, 14.635], [12.323, 6.845, 6.336], [11.184, 9.024, 3.677], [5.997, 0.618, 3.712], [13.265, 0.777, 1.745], [8.638, 13.235, 7.694], [0.311, 13.747, 4.54], [3.452, 10.392, 2.284], [1.078, 6.189, 6.812], [6.293, 2.787, 2.809], [4.497, 12.831, 12.313], [14.829, 9.534, 5.17], [9.457, 7.753, 13.456], [3.008, 3.619, 0.24], [11.704, 8.288, 13.294], [4.274, 4.992, 8.191], [3.638, 8.757, 5.705], [3.72, 8.067, 2.384], [9.728, 10.045, 5.314], [13.768, 14.632, 11.228], [10.351, 9.417, 1.473], [0.128, 2.066, 1.715], [3.446, 4.496, 11.795], [1.934, 10.77, 14.141], [2.198, 0.12, 4.359], [1.46, 7.925, 5.316], [7.847, 3.826, 6.737]], "Te": [[10.588, 12.166, 6.416], [3.45, 11.214, 4.758], [10.297, 0.354, 10.192], [8.659, 8.277, 6.745], [7.96, 4.1, 4.22], [12.029, 10.271, 14.816], [6.726, 5.561, 8.129], [9.312, 5.661, 12.059], [4.236, 4.196, 2.425], [3.124, 0.39, 6.713], [14.088, 5.032, 5.98], [5.384, 7.673, 4.255], [4.008, 14.475, 2.711], [3.016, 4.705, 6.06], [4.525, 9.201, 8.008], [12.43, 2.702, 13.367], [4.682, 10.4, 11.715], [11.477, 2.157, 2.891], [1.558, 6.904, 3.009], [8.457, 12.338, 10.1], [6.383, 12.827, 6.621], [13.054, 6.354, 14.002], [1.014, 4.386, 12.333], [0.924, 15.03, 10.125], [13.737, 13.714, 13.555], [7.673, 2.586, 0.712], [12.743, 12.945, 9.626], [7.977, 9.538, 12.648], [13.183, 9.128, 7.058], [0.497, 9.292, 12.77], [12.076, 8.778, 10.835], [11.036, 6.556, 4.167], [8.076, 9.074, 9.646], [4.352, 7.386, 0.02], [2.259, 13.153, 13.368], [1.216, 11.154, 1.483], [5.432, 11.266, 0.98], [10.269, 3.719, 7.523], [10.164, 14.538, 14.901], [4.7, 14.293, 10.284], [13.64, 2.972, 9.117], [14.076, 14.897, 6.363], [1.861, 1.354, 0.07], [3.619, 3.092, 9.69], [13.566, 9.529, 3.002], [12.957, 5.516, 10.012], [1.013, 2.311, 4.049], [7.115, 1.571, 7.785], [8.226, 14.561, 3.617], [6.472, 13.628, 13.681], [8.999, 7.38, 0.824], [7.77, 10.364, 3.761], [9.237, 11.639, 1.811], [1.355, 11.726, 7.909], [4.653, 6.714, 11.488], [4.845, 3.388, 13.59], [0.982, 6.902, 9.221], [8.197, 1.702, 11.381], [14.359, 4.343, 1.228], [13.62, 13.518, 2.683]]}}, "run_times": ["melt and quench on a learned NEP in LAMMPS, and an anneal on PET-MAD-S 1.6, 6 runs (100 atoms): 627 to 653 s each on 4 vCPUs (Intel Xeon).", "r²SCAN+rVV10 relaxation in VASP, 6 runs (100 atoms): 670 to 1,187 s each on 16 vCPUs (AMD EPYC, Intel Xeon).", "r²SCAN response to a field in VASP, 3 runs (100 atoms): 1,492 to 1,726 s each on 16 vCPUs (AMD EPYC, Intel Xeon).", "r²SCAN+rVV10 force constants in VASP, 3 runs (100 atoms): 632 to 1,217 s each on 16 vCPUs (AMD EPYC, Intel Xeon).", "r²SCAN+rVV10 elastic constants in VASP, 6 runs (100 atoms): 996 to 1,799 s each on 16 vCPUs (AMD EPYC, Intel Xeon).", "HSE06 levels in VASP, 4 runs (100 atoms): 139 to 222 s each on 16 vCPUs (AMD EPYC, Intel Xeon).", "r²SCAN optical spectrum in VASP, 4 runs (100 atoms): 601 to 748 s each on 16 vCPUs (AMD EPYC, Intel Xeon).", "r²SCAN response to a field in VASP, with no result: 171 s on 16 vCPUs (AMD EPYC)."]}